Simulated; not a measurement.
{"formula": "Sr8GaGe2", "space_group": "C2/m", "property": "Bader charges", "method": {"name": "r²SCAN, with Bader's analysis of the density", "program": "our DFT code", "known_error": "In our tests on over 100 crystals, our DFT code's and VASP's mean charges of an element differed by 0.01 e in the median, and by about 0.3 e at most, in perchlorates, where our DFT code's match a calculation with all the electrons."}, "notes": ["Sites are numbered by element in the order of the structure's list, and are given only where an element's atoms differ by 0.05 e or more.", "A Bader charge is not an oxidation state: in a salt it's usually smaller, and in an alloy it also counts how the atoms share the space.", "Our own script averages the atoms' charges, and gives any maximum of the density on a bond between two like atoms of a non-metal or metalloid to those atoms.", "Electrons between the atoms, as in an electride, count as an atom's unless the density has a maximum there."], "caution": "The crystal's structure or ground state is in some doubt; see the notes after the results.", "values": {"mean_charges_e": {"Sr": 1.03, "Ga": -3.03, "Ge": -2.6}, "charges_of_unlike_sites_e": {"Sr1": 0.84, "Sr2": 1.18, "Sr3": 1.09, "Sr4": 1.01}, "mean_basin_volumes_Å3": {"Sr": 28.5, "Ga": 69.7, "Ge": 57.5}}, "structure": {"cell": {"a": 20.464, "b": 5.46, "c": 7.59, "beta": 103.16}, "sites": [["Sr", "4i", 0.0903, 0, 0.4381], ["Sr", "4i", 0.1653, 0, 0.9646], ["Sr", "4i", 0.2885, 0, 0.6762], ["Sr", "4i", 0.4609, 0, 0.1984], ["Ga", "2a", 0, 0, 0], ["Ge", "4i", 0.3063, 0, 0.273]], "relaxed_in": "r²SCAN", "starting_structure": "a calculated one from the Alexandria database"}, "ground_state": {"method": "r²SCAN", "program": "our DFT code", "energy_above_hull_meV_per_atom": 78, "magnetic_order": "antiferromagnetic", "kind_of_order_is_decided_in_this_method": false}, "notes_on_the_results": {"notes": ["The remaining notes are on the crystal's structure and ground state.", "The magnetic order is undecided, since the lowest states are too close to rank with confidence. DFT often gives a metal weak moments that the real one lacks, so this one's may not be real."]}, "run_times": {"this_property": ["Our DFT code, r²SCAN single point with Bader charges (22 atoms, 120 k-points, spin-polarised): 78 s on 16 vCPUs (AMD EPYC)."]}}